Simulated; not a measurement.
{"formula": "RbAuH2F8", "space_group": "C2/m", "property": "Bader charges", "method": {"name": "r²SCAN+rVV10, with Bader's analysis of the density", "program": "our DFT code", "known_error": "In our tests on over 100 crystals, our DFT code's and VASP's mean charges of an element differed by 0.01 e in the median, and by about 0.3 e at most, in perchlorates, where our DFT code's match a calculation with all the electrons."}, "notes": ["Sites are numbered by element in the order of the structure's list, and are given only where an element's atoms differ by 0.05 e or more.", "A Bader charge is not an oxidation state: in a salt it's usually smaller, and in an alloy it also counts how the atoms share the space.", "Our own script averages the atoms' charges, and gives any maximum of the density on a bond between two like atoms of a non-metal or metalloid to those atoms.", "The values leave out spin–orbit coupling.", "The remaining notes are on the crystal's structure and ground state.", "In our tests on compounds of Rh, Ir, Pd, Pt or Au with oxygen or a halogen, the gap in r²SCAN+rVV10 was typically 30 to 50% narrower than HSE06's, which may itself be too wide."], "caution": "The crystal's structure or ground state is in some doubt; see the notes after the results.", "structure": {"cell": {"a": 8.299, "b": 5.398, "c": 7.826, "beta": 102.18}, "sites": [["Rb", "2a", 0, 0, 0], ["Au", "2c", 0, 0, 0.5], ["H", "4i", 0.3123, 0, 0.7596], ["F", "4i", 0.2355, 0, 0.5436], ["F", "4i", 0.3262, 0, 0.8832], ["F", "8j", 0.0143, 0.2431, 0.6795]], "relaxed_in": "r²SCAN+rVV10", "starting_structure": "a calculated one from the Alexandria database"}, "values": {"mean_charges_e": {"Rb": 0.94, "Au": 2.21, "H": 0.75, "F": -0.58}, "charges_of_unlike_sites_e": {"F1": -0.52, "F2": -0.77, "F3": -0.52}, "mean_basin_volumes_Å3": {"Rb": 26.2, "Au": 11.3, "H": 1.1, "F": 15.4}}, "ground_state": {"method": "r²SCAN+rVV10", "program": "our DFT code", "energy_above_hull_meV_per_atom": 38, "magnetic_order": "none"}, "notes_on_the_results": {"notes": ["The basins leave out 5% of the cell, where the density is under 0.001 electrons per bohr³.", "The remaining notes are on the crystal's structure and ground state.", "The crystal's relaxation began in space group P-1 with 12 atoms in the primitive cell, and ended within 0.03 Å of the higher symmetry of space group C2/m.", "The crystal's strongest bonds, judged by their lengths, formed layers before its relaxation, and now form a three-dimensional network."]}, "run_times": {"this_property": ["Our DFT code, r²SCAN+rVV10 single point with Bader charges (12 atoms, 256 k-points): 14 s on 16 vCPUs (Intel Xeon)."]}}